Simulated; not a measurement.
{"formula": "Ti3AuC", "space_group": "Pm-3m", "property": "Bader charges", "method": {"name": "r²SCAN, with Bader's analysis of the density", "program": "our DFT code", "known_error": "In our tests on over 100 crystals, our DFT code's and VASP's mean charges of an element differed by 0.01 e in the median, and by about 0.3 e at most, in perchlorates, where our DFT code's match a calculation with all the electrons."}, "notes": ["A Bader charge is not an oxidation state: in a salt it's usually smaller, and in an alloy it also counts how the atoms share the space.", "Our own script averages the atoms' charges, and gives any maximum of the density on a bond between two like atoms of a non-metal or metalloid to those atoms.", "Electrons between the atoms, as in an electride, count as an atom's unless the density has a maximum there.", "The values leave out spin–orbit coupling."], "structure": {"cell": {"a": 4.163}, "sites": [["Ti", "3c", 0, 0.5, 0.5], ["Au", "1a", 0, 0, 0], ["C", "1b", 0.5, 0.5, 0.5]], "relaxed_in": "r²SCAN", "starting_structure": "a calculated one from the Alexandria database"}, "values": {"mean_charges_e": {"Ti": 1.53, "Au": -2.34, "C": -2.24}, "mean_basin_volumes_Å3": {"Ti": 9.9, "Au": 29.3, "C": 13.1}}, "ground_state": {"method": "r²SCAN", "program": "our DFT code", "energy_above_hull_meV_per_atom": 0, "magnetic_order": "none"}, "run_times": {"this_property": ["Our DFT code, r²SCAN single point with Bader charges (5 atoms, 1,372 k-points): 6 s on 4 vCPUs (AMD EPYC)."]}}